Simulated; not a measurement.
{"defect": "a vacancy of O", "place": "0.1 Å into the amorphous Al₂O₃ from interface 2, the lower cation-terminated (001) face of GaAs under Al₂O₃", "stack": "Al₂O₃ on Ga-terminated GaAs(001)", "series": ["the O vacancy in a stack of Al₂O₃ on Ga-terminated GaAs(001), by its depth at interface 2, the lower cation-terminated (001) face of GaAs under Al₂O₃"], "model": "The clean cell has 257 atoms and is 11.3 × 11.3 Å in the plane. It repeats 18 Å of GaAs and 13 Å of amorphous Al₂O₃, with no vacuum. The cell is a periodic stack of 18 Å of GaAs(001), at its own r²SCAN lattice in the plane, and 13 Å of amorphous Al₂O₃, of about 3.2 g/cm³. The channel's two faces have 31 Ga–O and 2 Ga–H bonds. The film has just enough oxygen to close every shell. The learned potentials NEP89 and PET-MAD melted the film and cooled it over about 140 ps, with restraints that kept the faces' chosen bonds, the layers and a small dipole, and kept it from crystallising. It was chosen from several such quenches for a clean gap and a weak field in the channel, in r²SCAN. r²SCAN made and undid 24 defects in it, to let it settle, and relaxed its atoms and its period. A real interface has many local structures, and this is only one model.", "method": "Plane-wave PAW DFT in our DFT code, with waves that fade out about a cutoff of 510 eV and end at 561, the one k-point (¼, ¼, ¼) and 0.01 eV of Gaussian smearing. The meta-GGA r²SCAN and the screened hybrid HSE06 each relaxed all the atoms, at a fixed lattice. The learned potential PET-MAD, which knows no charge, relaxed 56 starts near this site and proposed 28 forms. Rough neutral single points, and then the relaxed states' orbitals, suggested which charges could be stable with the Fermi level between about -1.6 and 2.7 eV on HSE06's scale below. No charge past ±4 was tried, nor past ±2 in a cell that differs from the clean one only by an O atom or an added H. r²SCAN relaxed the likeliest forms, and some that were built by rule, with the charge +2, +1, 0, −1 or −2. In each charge that it held, it also relaxed any new form among the lowest two that another learned potential found from those forms and 32 or more distortions. That search had two rounds, whose starts and forms are counted together, repeats included. The second had more and other distortions, and handed up to twice as many forms to r²SCAN. HSE06 relaxed the lowest of them and further starts, with the charge +2, +1, 0, −1 or −2. Each charge's lowest state was then solved again, in every functional, with a free spin and a search for lower electronic states. A charge counts only if it stays at the defect. Its periodic images are removed by this study's own solution of Komsa and Pasquarello's model, with a Gaussian charge and a fitted dipole between layers of calculated permittivity, lined up at the far atoms. As a check, HSE06 relaxed each state again in a cell of twice the area, without that search. A layer's band edges are calculated apart, in the same functional on a k-mesh, and lined up by the potential at its inner atoms. They are the bulk material's, and lack a thin layer's confinement, though a monolayer's are those of the lone sheet. A crystal's have r²SCAN's shift from spin–orbit coupling, which nothing else has, and a glass's lie in the tails of its bands. No energy has vibrations or temperature.", "known_errors": "Against 10 measured levels of dangling bonds at Si and SiC under SiO₂, HSE06 was 0.58 eV off on average (28% of the gap). That failed our check, as it did no better between like cases than predicting no change. On Si its +1/0 levels were on average 0.31 eV too low (28%), and its 0/−1 levels 0.13 eV too high (12%). On SiC those of a C adatom over a second-layer C, which may not be the measured centre, were 2.01 eV too high (62%). Against 46 measured levels of main-group defects in bulk crystals, placed in the middle of such stacks' channels, HSE06 gave a value for 43, and was 0.13 eV off on average (7% of the gap). That missed our marks, but beat predicting no change between like cases. Against 24 measured levels of transition metals placed likewise, HSE06 was 0.18 eV off on average (13% of the gap). That passed our check. Against 9 measured levels in insulators, which are less surely assigned, HSE06 gave a value for 7, and was 0.54 eV off on average (8% of the insulator's calculated gap), mostly too low. That missed our marks, but beat predicting no change between like cases. Against 36 measured valence offsets at insulators, HSE06 was 0.73 eV off on average (36% of their size), mostly too low. That missed our marks, but beat predicting no change between like cases. HSE06's isotropic hyperfine couplings were a median of 22% from 9 measured ones. That missed our marks, but beat predicting no change between like cases. This stack's HSE06 barrier for holes from GaAs into amorphous Al₂O₃, as a mean over its interfaces, is 0.04 eV (1%) under the median of 3 laboratories' measurements, which span 0.7 eV. This stack's HSE06 barrier for electrons from the valence edge of GaAs into amorphous Al₂O₃, as a mean over its interfaces, is 0.83 eV (24%) under the median of 2 laboratories' measurements. A 4×4 k-mesh moved r²SCAN's formation energies of seven defects by up to 0.03 eV (about 1%) in a stack on Si that is 12 Å wide, and a Si vacancy's by 0.18 eV (about 5%) in one of 11 Å. The search for forms had one round unless the method says two, and it can miss a lower one, above all in a glass. After one round, a harder search put some charge over 0.1 eV lower in r²SCAN in 18 of 70 random defects, by 0.55 eV on average (19% of those formation energies) and up to 1.3. After two, a third round did so in 8 of 50 others, by 0.47 eV on average (23% of those formation energies) and up to 1.0. A state with fewer than two unpaired electrons had our DFT code's light search for lower electronic states, and its standard one lowered none of 180 such states. In 139 defects, VASP's r²SCAN levels on the same structures differed by 0.02 eV on average (0.8% of the first layer's HSE06 gap).", "notes": ["In charge +1 and 0 the atoms ended in different forms in HSE06 and r²SCAN, so part of their difference is one of structure.", "No vacancy was annealed. An ionic glass can close up around an ionised one, so charge +2 may reach lower forms, which would raise its levels. In two bulk cells of amorphous IGZO, anneals gained 0.5 to 0.9 eV, though much of that may have been the glass's own ageing.", "The defect may have further levels in its own layer's wider gap, since a charge whose orbital lies in the bands of GaAs can't be kept on it here.", "A level within about 1 eV of an edge of amorphous Al₂O₃ may be that of a carrier which the glass traps by itself, beside the defect.", "At a level outside the gap of GaAs, one of the two charges would in time give its carrier to those bands. It stays at the defect here, since this thin cell's gap is wider or its own atoms hold it."], "conventions": "Edges, levels and orbitals count from each functional's own valence edge of GaAs, where that layer comes nearest to the defect. A formation energy has the Fermi level there, and exchanges atoms with O₂ molecules. Atoms keep their numbers in the clean stack. The near atoms' places count from the defect's centre, with z across the layers. Each is at its periodic image nearest that, so a bond may cross the cell's edge. An IAO charge is an atom's charge in our DFT code's intrinsic atomic orbitals. A distortion includes any shift of whole layers against each other, which so small a cell can exaggerate.", "the_site_in_the_clean_stack_in_HSE06": {"atoms": [{"atom": "O120", "bonds_angstrom": ["Al 1.753", "Ga 1.850", "Ga 1.971"], "bond_angles_degrees": [92.3, 121.4, 143.5], "iao_charge": -0.83}], "distances_between_its_neighbours_angstrom": [2.69, 3.14, 3.63]}, "band_edges_eV": {"HSE06": {"GaAs": {"valence": 0.0, "conduction": 1.25}, "amorphous Al₂O₃": {"valence": -2.76, "conduction": 2.67}}, "HISS": {"GaAs": {"valence": 0.0, "conduction": 1.62}, "amorphous Al₂O₃": {"valence": -3.26, "conduction": 3.25}}, "TASK": {"GaAs": {"valence": 0.0, "conduction": 1.56}, "amorphous Al₂O₃": {"valence": -2.32, "conduction": 3.8}}, "r²SCAN": {"GaAs": {"valence": 0.0, "conduction": 0.85}, "amorphous Al₂O₃": {"valence": -2.15, "conduction": 2.22}}, "G₀W₀ from HSE06, in the bulk crystal, on HSE06's scale, with no like correction to the defect's levels": {"known_error": "G₀W₀'s edges aren't shown to be better than the hybrids'. It has no vertex terms or vibrations, its gap of Si is 1.41 eV, or 26% over the 1.12 measured at room temperature, and a start from r²SCAN made seven crystals' gaps 6 to 15% narrower.", "GaAs": {"valence": -0.58, "conduction": 0.91}}}, "lowest held charges as the Fermi level rises through the gap of GaAs": {"HSE06": ["+2", "0"], "HISS": ["+2", "0"], "TASK": ["+2", "0", "−1"], "r²SCAN": ["+2", "0"]}, "charge_transition_levels": [{"charges": "+2/+1", "eV": {"HSE06": 0.73, "HISS": 0.71, "TASK": 0.55, "r²SCAN": 0.45}, "against GaAs": {"in the gap": ["HSE06", "HISS", "TASK", "r²SCAN"]}, "in_HSE06": {"both_charges_can_be_the_lowest": false, "mass_weighted_distortion_angstrom_root_u": 15.1, "note": "The two charges differ in their bonds, so the distortion and any relaxation energy include that rebonding, which may have a barrier.", "from the edges of GaAs, eV": {"over_valence": 0.73, "under_conduction": 0.52}, "from the edges of amorphous Al₂O₃, eV": {"over_valence": 3.49, "under_conduction": 1.95}, "at the fixed atoms of charge +2": {"vertical_level_eV": 1.39, "relaxation_energy_eV": 0.67}, "eV in a cell of twice the area": 0.71}}, {"charges": "+2/0", "eV": {"HSE06": 0.24, "HISS": 0.29, "TASK": 0.1, "r²SCAN": 0.02}, "against GaAs": {"in the gap": ["HSE06", "HISS", "TASK", "r²SCAN"]}, "in_HSE06": {"both_charges_can_be_the_lowest": true, "mass_weighted_distortion_angstrom_root_u": 18.9, "note": "The two charges differ in their bonds, so the distortion and any relaxation energy include that rebonding, which may have a barrier.", "from the edges of GaAs, eV": {"over_valence": 0.24, "under_conduction": 1.01}, "from the edges of amorphous Al₂O₃, eV": {"over_valence": 3.01, "under_conduction": 2.43}, "eV in a cell of twice the area": 0.22}}, {"charges": "+1/0", "eV": {"HSE06": -0.25, "HISS": -0.12, "TASK": -0.36, "r²SCAN": -0.42}, "against GaAs": {"under the valence edge": ["HSE06", "HISS", "TASK", "r²SCAN"]}, "in_HSE06": {"both_charges_can_be_the_lowest": false, "mass_weighted_distortion_angstrom_root_u": 5.5, "note": "The two charges differ in their bonds, so the distortion and any relaxation energy include that rebonding, which may have a barrier.", "from the edges of GaAs, eV": {"over_valence": -0.25, "under_conduction": 1.49}, "from the edges of amorphous Al₂O₃, eV": {"over_valence": 2.52, "under_conduction": 2.92}, "at the fixed atoms of charge +1": {"vertical_level_eV": 0.67, "relaxation_energy_eV": 0.92}, "eV in a cell of twice the area": -0.27}}, {"charges": "0/−1", "eV": {"HSE06": 1.54, "HISS": 2.07, "TASK": 1.43, "r²SCAN": 1.19}, "against GaAs": {"over the conduction edge": ["HSE06", "HISS", "r²SCAN"], "in the gap": ["TASK"]}, "in_HSE06": {"both_charges_can_be_the_lowest": true, "mass_weighted_distortion_angstrom_root_u": 21.1, "note": "The two charges differ in their bonds, so the distortion and any relaxation energy include that rebonding, which may have a barrier.", "from the edges of GaAs, eV": {"over_valence": 1.54, "under_conduction": -0.29}, "from the edges of amorphous Al₂O₃, eV": {"over_valence": 4.3, "under_conduction": 1.13}, "at the fixed atoms of charge −1": {"vertical_level_eV": 0.92, "relaxation_energy_eV": 0.62}, "eV in a cell of twice the area": 1.53}}, {"charges": "−1/−2", "eV": {"HSE06": 1.61, "HISS": 1.81, "TASK": 1.79, "r²SCAN": 1.39}, "against GaAs": {"over the conduction edge": ["HSE06", "HISS", "TASK", "r²SCAN"]}, "in_HSE06": {"both_charges_can_be_the_lowest": true, "mass_weighted_distortion_angstrom_root_u": 4.6, "note": "The two charges differ in their bonds, so the distortion and any relaxation energy include that rebonding, which may have a barrier.", "from the edges of GaAs, eV": {"over_valence": 1.61, "under_conduction": -0.36}, "from the edges of amorphous Al₂O₃, eV": {"over_valence": 4.38, "under_conduction": 1.06}, "at the fixed atoms of charge −2": {"vertical_level_eV": 0.98, "relaxation_energy_eV": 0.63}, "eV in a cell of twice the area": 1.64}}], "U = E(q+1) + E(q−1) − 2E(q), in eV, by q": {"+1": {"HSE06": -0.97, "HISS": -0.83, "TASK": -0.91, "r²SCAN": -0.88}, "0": {"HSE06": 1.79, "HISS": 2.19, "TASK": 1.79, "r²SCAN": 1.61}, "−1": {"HSE06": 0.07, "HISS": -0.26, "TASK": 0.37, "r²SCAN": 0.2}}, "charge_states": [{"charge": "+2", "formation_energy_eV": {"HSE06": 3.68, "HISS": 3.78, "r²SCAN": 4.34}, "in_HSE06": {"net_spin_moment_mu_B": 0, "atoms": [{"atom": "Al252", "bonds_angstrom": {"O127": 1.721, "O186": 1.783, "O130": 1.801, "O225": 1.824}, "bond_angles_degrees": [88.4, 91.0, 101.5, 111.0, 113.8, 133.7], "iao_charge": 1.37, "iao_charge_in_the_clean_stack": 1.36}, {"atom": "Ga6", "bonds_angstrom": {"O126": 1.871, "As13": 2.365, "As14": 2.464}, "bond_angles_degrees": [110.7, 113.4, 135.2], "iao_charge": 0.59, "iao_charge_in_the_clean_stack": 0.66}, {"atom": "Ga7", "bonds_angstrom": {"O127": 1.854, "O124": 2.032, "As15": 2.553, "As10": 2.58}, "bond_angles_degrees": [92.3, 104.9, 106.8, 111.0, 111.6, 128.3], "iao_charge": 0.73, "iao_charge_in_the_clean_stack": 0.69}, {"atom": "O130", "bonds_angstrom": {"Al257": 1.8, "Al252": 1.801, "Al145": 1.813}, "bond_angles_degrees": [115.8, 117.6, 121.9], "iao_charge": -0.9, "iao_charge_in_the_clean_stack": -0.9}, {"atom": "Al205", "bonds_angstrom": {"O129": 1.695, "O187": 1.722, "O202": 1.828, "O225": 1.881}, "bond_angles_degrees": [92.1, 98.7, 105.6, 110.4, 113.4, 132.6], "iao_charge": 1.35, "iao_charge_in_the_clean_stack": 1.3}, {"atom": "Al180", "bonds_angstrom": {"O138": 1.804, "O154": 1.847, "O153": 1.865, "O208": 1.927, "O140": 2.059}, "iao_charge": 1.3, "iao_charge_in_the_clean_stack": 1.28}, {"atom": "O214", "bonds_angstrom": {"Al257": 1.829, "Al203": 1.919, "Al141": 1.949}, "bond_angles_degrees": [84.1, 91.6, 131.5], "iao_charge": -0.87, "iao_charge_in_the_clean_stack": -0.85}, {"atom": "Al181", "bonds_angstrom": {"O255": 1.78, "O233": 1.809, "O110": 1.891, "O242": 1.919}, "bond_angles_degrees": [86.1, 89.9, 100.5, 103.0, 122.7, 146.5], "iao_charge": 1.36, "iao_charge_in_the_clean_stack": 1.32}], "distances_across_the_defect_angstrom": {"Al252–Ga7": 3.46, "Al252–Ga6": 4.21, "Ga6–Ga7": 5.14}, "new_bonds_angstrom": {"Ga7–O124": 2.03, "O130–Al252": 1.8, "Al133–O225": 2.1, "Al147–O211": 2.04}, "broken_bonds_angstrom": {"O130–Al205": 2.81, "Al180–O214": 2.54, "Al181–O211": 2.57, "Al192–O255": 2.55}, "largest_move_of_a_host_atom_angstrom": {"within 5 Å": 1.27, "beyond": 0.38}, "localised_orbitals": [{"eV": 1.32, "spin": "both", "filling": 0.0, "share_on_the_near_atoms": 0.54, "largest_shares": {"Ga7": 0.16, "Ga6": 0.07, "Ga21": 0.07, "As10": 0.06}}, {"eV": 1.56, "spin": "both", "filling": 0.0, "share_on_the_near_atoms": 0.5, "largest_shares": {"Ga6": 0.24, "Ga17": 0.09, "As14": 0.07, "As13": 0.04}}], "included_correction_for_periodic_images_eV": 0.22, "near_atoms_angstrom": {"Ga6": [1.44, -1.45, 0.6], "O127": [-1.13, 1.56, -1.28], "Al252": [0.24, 1.35, -2.3], "O186": [1.7, 0.33, -2.2], "O126": [1.46, -2.38, -1.02], "Ga7": [-1.94, 2.39, 0.17], "As14": [2.8, 0.35, 1.6], "As13": [-0.05, -2.47, 2.14], "As10": [-2.59, 0.66, 1.97], "Al230": [2.12, -1.54, -2.45], "O225": [-0.77, 0.43, -3.51], "As15": [-0.07, 3.35, 1.61], "O118": [-3.0, -2.24, 0.13], "Ga24": [1.33, 1.78, 3.1], "Ga21": [-1.33, -0.85, 3.49], "Al132": [-2.43, 1.2, -2.72], "Ga5": [-1.7, -3.52, 0.76], "O187": [1.04, -1.6, -3.83], "O130": [0.44, 2.65, -3.53], "Al205": [0.83, 0.01, -4.41], "O124": [-3.09, 3.85, -0.64], "O202": [2.4, 0.91, -4.62], "Al145": [-1.03, 3.17, -4.45], "Al257": [2.02, 2.95, -4.34], "O129": [0.03, -0.15, -5.89], "O214": [1.68, 3.55, -6.03], "O153": [4.15, 3.93, -5.41], "Al203": [2.61, 5.12, -5.45], "O138": [3.76, 1.62, -6.93], "Al141": [0.22, 4.61, -6.76], "Al180": [3.94, 3.39, -7.18], "O208": [2.98, 2.98, -8.8], "O140": [3.92, 5.41, -7.61], "O255": [-3.46, 0.42, -9.57], "O154": [5.61, 3.44, -7.96], "O233": [-2.53, -2.16, -10.2], "O242": [-0.6, -0.47, -10.83], "Al181": [-2.52, -0.45, -10.8], "O110": [-4.11, -0.44, -11.83]}}, "change of HSE06's formation energy in a cell of twice the area, eV": 0.06}, {"charge": "+1", "formation_energy_eV": {"HSE06": 4.41, "HISS": 4.48, "r²SCAN": 4.79}, "in_HSE06": {"net_spin_moment_mu_B": 1, "atoms": [{"atom": "Al252", "bonds_angstrom": {"O127": 1.735, "O186": 1.778, "O225": 1.796, "O130": 1.798}, "bond_angles_degrees": [89.7, 92.3, 103.5, 112.5, 114.8, 130.0], "iao_charge": 1.35, "iao_charge_in_the_clean_stack": 1.36}, {"atom": "Ga6", "bonds_angstrom": {"O126": 1.951, "As13": 2.403, "As14": 2.533}, "bond_angles_degrees": [104.1, 108.7, 127.2], "iao_charge": 0.38, "iao_charge_in_the_clean_stack": 0.66}, {"atom": "Ga7", "bonds_angstrom": {"O127": 1.858, "As10": 2.425, "As15": 2.478}, "bond_angles_degrees": [105.3, 116.1, 130.5], "iao_charge": 0.47, "iao_charge_in_the_clean_stack": 0.69}, {"atom": "Ga100", "bonds_angstrom": {"O112": 1.905, "O107": 1.966, "As92": 2.492, "As91": 2.583}, "bond_angles_degrees": [88.1, 90.0, 95.1, 114.9, 125.7, 139.4], "iao_charge": 0.77, "iao_charge_in_the_clean_stack": 0.82}, {"atom": "O222", "bonds_angstrom": {"Al201": 1.749, "Al215": 1.76}, "bond_angles_degrees": [133.8], "iao_charge": -0.91, "iao_charge_in_the_clean_stack": -0.87}, {"atom": "O130", "bonds_angstrom": {"Al252": 1.798, "Al257": 1.8, "Al145": 1.812}, "bond_angles_degrees": [115.1, 117.4, 119.6], "iao_charge": -0.89, "iao_charge_in_the_clean_stack": -0.9}, {"atom": "Al205", "bonds_angstrom": {"O129": 1.691, "O187": 1.714, "O202": 1.813, "O225": 1.853}, "bond_angles_degrees": [91.2, 99.2, 106.7, 112.0, 114.2, 129.8], "iao_charge": 1.35, "iao_charge_in_the_clean_stack": 1.3}, {"atom": "Al180", "bonds_angstrom": {"O138": 1.806, "O154": 1.847, "O153": 1.85, "O208": 1.913, "O140": 2.075}, "iao_charge": 1.3, "iao_charge_in_the_clean_stack": 1.28}], "distances_across_the_defect_angstrom": {"Al252–Ga7": 3.17, "Ga6–Ga7": 3.2, "Al252–Ga6": 3.83}, "new_bonds_angstrom": {"O130–Al252": 1.8, "Al133–O225": 2.01, "Al147–O211": 2.02}, "broken_bonds_angstrom": {"Ga100–O222": 2.51, "O130–Al205": 2.9, "Al180–O214": 2.58, "Al181–O211": 2.58, "Al192–O255": 2.61}, "largest_move_of_a_host_atom_angstrom": {"within 5 Å": 0.99, "beyond": 0.42}, "hirshfeld_spins": {"Ga6": 0.27, "Ga7": 0.21, "As14": 0.08, "As13": 0.06}, "hyperfine_couplings_MHz": [{"atom": "Ga6", "isotope": "Ga-69", "isotropic": 449.6, "principal_values": [381.7, 386.6, 580.6]}, {"atom": "Ga7", "isotope": "Ga-69", "isotropic": 277.1, "principal_values": [228.7, 229.7, 372.9]}, {"atom": "As14", "isotope": "As-75", "isotropic": 64.2, "principal_values": [33.8, 39.4, 119.4]}, {"atom": "As10", "isotope": "As-75", "isotropic": 26.7, "principal_values": [10.8, 13.0, 56.2]}], "localised_orbitals": [{"eV": -0.48, "spin": "up", "filling": 1.0, "share_on_the_near_atoms": 0.54, "largest_shares": {"Ga6": 0.16, "Ga7": 0.12, "As14": 0.07, "As13": 0.04}}, {"eV": 0.61, "spin": "down", "filling": 0.0, "share_on_the_near_atoms": 0.72, "largest_shares": {"Ga6": 0.23, "Ga7": 0.19, "As14": 0.07, "As13": 0.05}}, {"eV": 1.92, "spin": "up", "filling": 0.0, "share_on_the_near_atoms": 0.44, "largest_shares": {"Ga6": 0.12, "Ga7": 0.09, "As14": 0.04, "O126": 0.04}}], "included_correction_for_periodic_images_eV": 0.05, "near_atoms_angstrom": {"Ga6": [1.06, -1.13, 0.49], "Ga7": [-1.01, 1.31, 0.57], "O127": [-1.12, 1.43, -1.28], "Al252": [0.24, 1.32, -2.35], "O186": [1.72, 0.35, -2.21], "O126": [1.33, -2.31, -1.04], "As14": [2.8, 0.3, 1.65], "As13": [-0.02, -2.51, 2.13], "As10": [-2.56, 0.4, 2.19], "Al230": [2.1, -1.54, -2.44], "As15": [0.09, 3.21, 1.72], "O225": [-0.72, 0.45, -3.59], "O118": [-3.0, -2.27, 0.13], "Al132": [-2.51, 1.3, -2.65], "Ga24": [1.48, 1.73, 3.21], "Ga21": [-1.28, -1.06, 3.63], "Ga5": [-1.71, -3.56, 0.78], "O187": [1.07, -1.58, -3.87], "O130": [0.42, 2.7, -3.48], "Al205": [0.85, 0.01, -4.48], "O202": [2.38, 0.97, -4.65], "Al145": [-1.04, 3.22, -4.41], "Al257": [1.99, 2.96, -4.32], "O129": [0.02, -0.14, -5.94], "O153": [4.11, 3.95, -5.46], "O138": [3.75, 1.64, -6.95], "Al180": [3.92, 3.42, -7.21], "O208": [2.93, 3.0, -8.8], "O140": [3.9, 5.45, -7.64], "O154": [5.6, 3.46, -7.98], "Al201": [-3.09, 5.44, -11.09], "O112": [-2.65, 4.17, -12.27], "Al215": [5.5, -4.22, -11.35], "O222": [-4.74, -5.58, -11.57], "O107": [5.42, 3.41, -13.04], "Ga100": [-4.15, 4.17, -13.44], "As92": [-2.83, 2.93, -15.14], "As91": [-5.3, -5.6, -15.14]}}, "change of HSE06's formation energy in a cell of twice the area, eV": 0.04, "higher_forms_without_the_electronic_search": {"HSE06": [{"eV_higher": 0.11, "net_spin_moment_mu_B": 1, "new_bonds_angstrom": {"Ga6–Al252": 2.78, "Ga7–O124": 2.02}}], "r²SCAN": [{"eV_higher": 0.04, "net_spin_moment_mu_B": 1, "new_bonds_angstrom": {"Ga6–Al252": 2.76, "Ga7–O124": 2.03}}, {"eV_higher": 0.13, "net_spin_moment_mu_B": 1, "new_bonds_angstrom": {"Ga7–O124": 2.04, "O130–Al252": 1.81, "Al133–O225": 2.09, "Al147–O211": 2.05}, "broken_bonds_angstrom": {"O130–Al205": 2.81, "Al180–O214": 2.55, "Al181–O211": 2.54, "Al192–O255": 2.55}}, {"eV_higher": 0.24, "net_spin_moment_mu_B": 1, "new_bonds_angstrom": {"Ga7–O124": 2.13, "Ga7–O171": 2.15, "O130–Al252": 1.81, "Al133–O225": 2.05, "Al147–O211": 2.03}, "broken_bonds_angstrom": {"Ga7–As15": 3.09, "Ga100–O222": 2.64, "O130–Al205": 2.83, "Al180–O214": 2.57, "Al181–O211": 2.61, "Al192–O255": 2.63, "O208–Al240": 2.43}}]}}, {"charge": "0", "formation_energy_eV": {"HSE06": 4.16, "HISS": 4.36, "r²SCAN": 4.37}, "in_HSE06": {"net_spin_moment_mu_B": 0, "atoms": [{"atom": "Al252", "bonds_angstrom": {"O127": 1.751, "O225": 1.752, "O186": 1.792, "O130": 1.807}, "bond_angles_degrees": [91.8, 96.0, 102.3, 111.3, 112.3, 131.8], "iao_charge": 1.35, "iao_charge_in_the_clean_stack": 1.36}, {"atom": "Ga6", "bonds_angstrom": {"O126": 2.028, "As13": 2.427, "As14": 2.572, "Ga7": 2.587}, "bond_angles_degrees": [96.8, 100.0, 103.0, 103.1, 121.7, 128.5], "iao_charge": 0.29, "iao_charge_in_the_clean_stack": 0.66}, {"atom": "Ga7", "bonds_angstrom": {"O127": 1.937, "As10": 2.47, "Ga6": 2.587, "As15": 2.6}, "bond_angles_degrees": [95.1, 106.9, 107.5, 110.4, 114.3, 122.7], "iao_charge": 0.32, "iao_charge_in_the_clean_stack": 0.69}, {"atom": "Ga100", "bonds_angstrom": {"O112": 1.898, "O107": 1.967, "As92": 2.476, "As91": 2.579}, "bond_angles_degrees": [88.2, 91.2, 96.1, 116.4, 124.6, 138.3], "iao_charge": 0.76, "iao_charge_in_the_clean_stack": 0.82}, {"atom": "O222", "bonds_angstrom": {"Al201": 1.744, "Al215": 1.752}, "bond_angles_degrees": [135.0], "iao_charge": -0.92, "iao_charge_in_the_clean_stack": -0.87}, {"atom": "O130", "bonds_angstrom": {"Al257": 1.798, "Al145": 1.805, "Al252": 1.807}, "bond_angles_degrees": [114.0, 116.5, 119.0], "iao_charge": -0.9, "iao_charge_in_the_clean_stack": -0.9}, {"atom": "Al205", "bonds_angstrom": {"O129": 1.689, "O187": 1.71, "O225": 1.786, "O202": 1.797}, "bond_angles_degrees": [90.0, 98.8, 108.8, 113.6, 114.9, 127.4], "iao_charge": 1.35, "iao_charge_in_the_clean_stack": 1.3}, {"atom": "Al132", "bonds_angstrom": {"O171": 1.672, "O229": 1.798, "O248": 1.827, "O127": 1.845}, "bond_angles_degrees": [94.5, 99.2, 99.3, 111.6, 112.4, 137.9], "iao_charge": 1.36, "iao_charge_in_the_clean_stack": 1.31}], "distances_across_the_defect_angstrom": {"Ga6–Ga7": 2.59, "Al252–Ga7": 3.03, "Al252–Ga6": 3.67}, "new_bonds_angstrom": {"Ga6–Ga7": 2.59, "O130–Al252": 1.81, "Al133–O225": 1.9, "Al147–O211": 2.01}, "broken_bonds_angstrom": {"Ga100–O222": 2.6, "O130–Al205": 3.0, "Al132–O225": 2.59, "Al180–O214": 2.64, "Al181–O211": 2.58, "Al192–O255": 2.65, "O208–Al240": 2.45}, "largest_move_of_a_host_atom_angstrom": {"within 5 Å": 0.96, "beyond": 0.45}, "included_correction_for_periodic_images_eV": -0.01, "near_atoms_angstrom": {"Ga7": [-0.82, 0.97, 0.46], "Ga6": [0.89, -0.97, 0.43], "O127": [-1.27, 1.35, -1.38], "Al252": [0.15, 1.24, -2.4], "O186": [1.7, 0.36, -2.2], "O126": [1.28, -2.29, -1.06], "As14": [2.77, 0.26, 1.68], "As13": [0.02, -2.49, 2.12], "As10": [-2.53, 0.43, 2.17], "Al230": [2.08, -1.5, -2.42], "As15": [0.03, 3.12, 1.65], "O118": [-2.99, -2.26, 0.15], "O225": [-0.62, 0.37, -3.7], "Ga24": [1.46, 1.73, 3.18], "Ga21": [-1.29, -1.07, 3.6], "Al132": [-2.68, 1.43, -2.57], "Ga5": [-1.69, -3.55, 0.81], "O187": [1.17, -1.58, -3.92], "O130": [0.37, 2.71, -3.43], "Al205": [0.9, -0.02, -4.56], "O171": [-4.15, 1.31, -1.78], "O229": [-2.4, 3.07, -3.24], "O248": [-3.15, 0.69, -4.17], "O202": [2.39, 0.98, -4.65], "Al257": [1.94, 2.97, -4.27], "Al145": [-1.07, 3.24, -4.39], "O129": [0.05, -0.16, -6.01], "Al201": [-3.09, 5.42, -11.08], "O112": [-2.65, 4.17, -12.28], "Al215": [5.51, -4.21, -11.33], "O222": [-4.74, -5.57, -11.54], "O107": [5.44, 3.4, -13.04], "Ga100": [-4.13, 4.14, -13.47], "As92": [-2.8, 2.91, -15.16], "As91": [-5.29, -5.61, -15.14]}}, "change of HSE06's formation energy in a cell of twice the area, eV": 0.01, "higher_forms_without_the_electronic_search": {"HSE06": [{"eV_higher": 0.06, "net_spin_moment_mu_B": 0, "new_bonds_angstrom": {"Ga6–Al252": 2.46, "Ga7–O124": 2.03}}], "r²SCAN": [{"eV_higher": 0.08, "net_spin_moment_mu_B": 0, "new_bonds_angstrom": {"Ga6–Al252": 2.46, "Ga7–O124": 2.01, "Ga7–O171": 2.09}, "broken_bonds_angstrom": {"Ga7–As15": 3.06}}, {"eV_higher": 0.87, "net_spin_moment_mu_B": 0, "new_bonds_angstrom": {"Ga6–O127": 1.86, "Ga6–O225": 1.87, "Ga6–Al252": 2.44, "Ga7–O124": 2.01, "As13–Al252": 2.69, "As14–Al252": 2.59, "O126–Al252": 1.83, "O171–Al185": 2.03}, "broken_bonds_angstrom": {"Ga6–As13": 3.86, "Ga6–As14": 4.33, "Ga6–O126": 3.33, "O127–Al252": 4.16, "O186–Al205": 2.91, "O225–Al252": 3.82}}]}}, {"charge": "−1", "formation_energy_eV": {"HSE06": 5.7, "HISS": 6.43, "r²SCAN": 5.55}, "in_HSE06": {"net_spin_moment_mu_B": 1, "atoms": [{"atom": "Al252", "bonds_angstrom": {"O127": 1.764, "O225": 1.813, "O186": 1.865, "Ga6": 2.482}, "bond_angles_degrees": [85.5, 85.7, 93.2, 121.1, 134.0, 142.8], "iao_charge": 1.06, "iao_charge_in_the_clean_stack": 1.36}, {"atom": "Ga6", "bonds_angstrom": {"O126": 2.044, "As13": 2.418, "Al252": 2.482, "As14": 2.681}, "bond_angles_degrees": [92.5, 98.3, 102.4, 105.5, 118.4, 141.5], "iao_charge": 0.2, "iao_charge_in_the_clean_stack": 0.66}, {"atom": "Ga7", "bonds_angstrom": {"O127": 1.859, "O124": 2.234, "As15": 2.616, "As10": 2.662}, "bond_angles_degrees": [89.9, 99.0, 101.7, 105.3, 116.1, 139.8], "iao_charge": 0.51, "iao_charge_in_the_clean_stack": 0.69}], "distances_across_the_defect_angstrom": {"Al252–Ga6": 2.48, "Al252–Ga7": 3.4, "Ga6–Ga7": 4.59}, "new_bonds_angstrom": {"Ga6–Al252": 2.48, "Ga7–O124": 2.23}, "largest_move_of_a_host_atom_angstrom": {"within 5 Å": 1.42, "beyond": 0.27}, "hirshfeld_spins": {"Ga7": 0.32, "As10": 0.09, "As15": 0.09, "O124": 0.08}, "hyperfine_couplings_MHz": [{"atom": "Ga7", "isotope": "Ga-69", "isotropic": 3902.1, "principal_values": [3857.8, 3866.7, 3982.0]}, {"atom": "As10", "isotope": "As-75", "isotropic": 490.4, "principal_values": [470.0, 482.0, 519.3]}, {"atom": "Ga21", "isotope": "Ga-69", "isotropic": 387.2, "principal_values": [367.9, 370.5, 423.2]}, {"atom": "As15", "isotope": "As-75", "isotropic": 294.9, "principal_values": [269.1, 275.1, 340.6]}], "localised_orbitals": [{"eV": 1.04, "spin": "up", "filling": 1.0, "share_on_the_near_atoms": 0.62, "largest_shares": {"Ga7": 0.29, "As10": 0.1, "As15": 0.09, "O124": 0.07}}], "included_correction_for_periodic_images_eV": 0.01, "near_atoms_angstrom": {"Ga6": [0.81, -1.07, 0.27], "Al252": [0.0, 0.48, -1.48], "O127": [-1.26, 1.67, -1.14], "O186": [1.69, 0.28, -2.24], "O126": [1.39, -2.47, -1.11], "As14": [2.7, 0.27, 1.6], "O225": [-0.85, 0.26, -3.07], "As13": [0.01, -2.45, 2.1], "Ga7": [-2.07, 2.5, 0.31], "As10": [-2.47, 0.56, 2.09], "Al230": [2.11, -1.61, -2.51], "As15": [0.01, 3.32, 1.68], "O118": [-2.97, -2.25, 0.13], "Al132": [-2.37, 1.26, -2.66], "Ga24": [1.41, 1.77, 3.1], "Ga21": [-1.32, -1.0, 3.55], "Ga5": [-1.68, -3.54, 0.8], "O124": [-3.21, 4.08, -0.78]}}, "change of HSE06's formation energy in a cell of twice the area, eV": -0.01, "higher_forms_without_the_electronic_search": {"r²SCAN": [{"eV_higher": 0.55, "net_spin_moment_mu_B": 1, "new_bonds_angstrom": {"Ga6–Al252": 2.51}}]}}, {"charge": "−2", "formation_energy_eV": {"HSE06": 7.31, "HISS": 8.25, "r²SCAN": 6.94}, "in_HSE06": {"net_spin_moment_mu_B": 0, "atoms": [{"atom": "Al252", "bonds_angstrom": {"O127": 1.756, "O225": 1.822, "O186": 1.877, "Ga6": 2.495}, "bond_angles_degrees": [85.2, 85.8, 92.4, 120.1, 135.0, 144.8], "iao_charge": 1.06, "iao_charge_in_the_clean_stack": 1.36}, {"atom": "Ga6", "bonds_angstrom": {"O126": 2.064, "As13": 2.429, "Al252": 2.495, "As14": 2.71}, "bond_angles_degrees": [92.2, 97.5, 102.0, 106.3, 119.0, 141.8], "iao_charge": 0.2, "iao_charge_in_the_clean_stack": 0.66}, {"atom": "Ga7", "bonds_angstrom": {"O127": 1.952, "As10": 2.696, "As15": 2.757}, "bond_angles_degrees": [84.9, 95.0, 101.6], "iao_charge": 0.27, "iao_charge_in_the_clean_stack": 0.69}], "distances_across_the_defect_angstrom": {"Al252–Ga6": 2.49, "Al252–Ga7": 3.51, "Ga6–Ga7": 4.69}, "new_bonds_angstrom": {"Ga6–Al252": 2.49}, "largest_move_of_a_host_atom_angstrom": {"within 5 Å": 1.52, "beyond": 0.2}, "localised_orbitals": [{"eV": 1.1, "spin": "both", "filling": 1.0, "share_on_the_near_atoms": 0.64, "largest_shares": {"Ga7": 0.32, "As15": 0.09, "As10": 0.09, "O124": 0.06}}], "included_correction_for_periodic_images_eV": 0.13, "near_atoms_angstrom": {"Ga6": [0.78, -1.09, 0.27], "Al252": [-0.05, 0.47, -1.49], "O127": [-1.34, 1.61, -1.12], "O186": [1.65, 0.28, -2.25], "O126": [1.34, -2.5, -1.13], "As14": [2.71, 0.25, 1.62], "O225": [-0.88, 0.27, -3.1], "As13": [0.02, -2.48, 2.11], "As10": [-2.38, 0.48, 2.17], "Ga7": [-2.27, 2.47, 0.36], "As15": [0.03, 3.21, 1.69], "Al230": [2.1, -1.65, -2.53], "O118": [-2.95, -2.24, 0.12], "Al132": [-2.4, 1.3, -2.65], "Ga24": [1.45, 1.77, 3.13], "Ga21": [-1.32, -1.08, 3.62], "Ga5": [-1.7, -3.55, 0.81]}}, "change of HSE06's formation energy in a cell of twice the area, eV": 0.02, "higher_forms_without_the_electronic_search": {"r²SCAN": [{"eV_higher": 0.32, "net_spin_moment_mu_B": 0, "new_bonds_angstrom": {"O124–Al238": 1.92, "O130–Al252": 1.96, "Al133–O225": 1.89, "Al147–O211": 2.11}, "broken_bonds_angstrom": {"Ga6–As14": 2.88, "O130–Al205": 2.86, "Al132–O225": 2.6, "Al141–O196": 2.59, "Al180–O214": 2.87, "Al192–O255": 2.55, "O208–Al240": 2.56, "O228–Al235": 2.56}}, {"eV_higher": 0.58, "net_spin_moment_mu_B": 0, "new_bonds_angstrom": {"Ga6–Ga7": 2.51, "Ga6–Al252": 2.47}, "broken_bonds_angstrom": {"Ga6–O126": 2.94, "Al148–O232": 2.68, "O228–Al235": 2.65}}]}}], "to_add_to_HSE06's_formation_energies_eV": {"with O from amorphous Al₂O₃ that is in equilibrium with the element Al": -5.0}, "agreement_of_the_functionals": {"formation_energies_of_one_sign": "5 of 5"}, "run_times": ["r²SCAN relaxation in our DFT code, 43 runs (256 to 257 atoms): 99 to 1,375 s each on 16 vCPUs (AMD EPYC, Intel Xeon, Intel Xeon 6975P-C).", "search of the defect's forms with the learned potential PET-MAD, 2 runs (256 atoms): 338 to 500 s each on 16 vCPUs (AMD EPYC).", "r²SCAN single point with a search for lower states in our DFT code, 7 runs (256 to 257 atoms): 109 to 386 s each on 32 vCPUs (AMD EPYC, AMD EPYC 9755, Intel Xeon).", "r²SCAN rough single points on the proposed forms in our DFT code, 5 runs (256 atoms): 165 to 568 s each on 16 vCPUs (AMD EPYC, Intel Xeon, Intel Xeon 6975P-C).", "relaxations with a learned potential, and not DFT, 10 runs (256 atoms): 7 to 18 s each on one shared H100.", "HSE06 relaxation in our DFT code, 2 runs (257 to 514 atoms): 25 to 57 s each on one H200.", "HSE06 single point with a search for lower states in our DFT code (257 atoms): 46 s on one H200.", "HSE06 relaxation in our DFT code, 9 runs (256 atoms): 299 to 1,131 s each on 32 vCPUs (AMD EPYC, Intel Xeon).", "HSE06 relaxation in our DFT code, 6 runs (256 to 513 atoms): 51 to 130 s each on one H100.", "HSE06 single point with a search for lower states in our DFT code, 9 runs (256 atoms): 46 to 72 s each on one H100.", "HISS single point with a search for lower states in our DFT code, 5 runs (256 atoms): 65 to 108 s each on one H100.", "HISS single point with a search for lower states in our DFT code (257 atoms): 120 s on one H200.", "TASK single point with a search for lower states in our DFT code, 5 runs (256 atoms): 15 to 26 s each on one H100.", "TASK single point with a search for lower states in our DFT code (257 atoms): 106 s on 32 vCPUs (AMD EPYC).", "r²SCAN relaxation in our DFT code (257 atoms): 15 s on one H100."]}